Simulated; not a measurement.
{"formula": "Ca7RhN6", "space_group": "Ibam", "property": "magnetic ground state among collinear orders", "method": {"name": "r²SCAN", "program": "dft", "known_error": "On insulators without a U in our tests, it told rightly whether a magnet has a net moment or is an antiferromagnet in 124 of 135, missed measured ordered moments by 0.4 μB on average, and gave an order to 9 of 22 that really have none. Its competing phases and elements may have used any of our builds. Put on one zero, their energies agreed within 0.13 meV per atom in nine of ten, but about one magnetic run in fifty ended in another state."}, "notes": ["The moments are spins alone, and a site's is that within a sphere whose radius is about 0.4 of its atom's shortest bond.", "A label such as N2 counts that element's sites, in the structure's order."], "caution": "Some of these results are doubtful; see the notes after them.", "values": {"magnetic_order": "antiferromagnetic", "kind_of_order_is_decided_in_this_method": true, "net_moment_μB_per_formula_unit": 0.0, "site_moments_μB": {"Rh": [0.99, -0.99], "N2": [0.22, -0.22]}, "list_of_orders": [{"order": "the ground state's order (spins opposed in all of the Rh–Rh pairs at 6.07 Å, all at 6.35 Å and half at 6.63 Å)", "energy_meV_per_magnetic_atom": -71}, {"order": "spins opposed in none of the Rh–Rh pairs at 6.07 Å, all at 6.35 Å and half at 6.63 Å", "energy_meV_per_magnetic_atom": -69}, {"order": "spins opposed in none of the Rh–Rh pairs at 6.07 Å, none at 6.35 Å and all at 6.63 Å", "energy_meV_per_magnetic_atom": -51}, {"order": "spins opposed in all of the Rh–Rh pairs at 6.07 Å, none at 6.35 Å and all at 6.63 Å", "energy_meV_per_magnetic_atom": -51}, {"order": "parallel spins", "energy_meV_per_magnetic_atom": 0}]}, "structure": {"cell": {"a": 6.352, "b": 11.639, "c": 12.138}, "sites": [["Ca", "4a", 0, 0, 0.25], ["Ca", "8j", 0.2215, 0.0485, 0], ["Ca", "16k", 0.127, 0.2819, 0.1312], ["Rh", "4b", 0.5, 0, 0.25], ["N", "8j", 0.1108, 0.8504, 0], ["N", "16k", 0.2027, 0.3832, 0.3064]], "relaxed_in": "r²SCAN", "starting_structure": "a calculated one from the Materials Project"}, "ground_state": {"method": "r²SCAN", "program": "dft", "energy_above_hull_meV_per_atom": 88}, "notes_on_the_results": {"notes": ["By their coarse meshes of k-points, the list's energies can be several meV off.", "Spins are opposed in all of the Rh–Rh pairs at 6.07 Å and in all at 6.35 Å. With its spins parallel, the net moment is 3.00 μB per formula unit, which counts the spin outside the spheres too.", "This is the lowest state found from 15 collinear starts. The list's distances and energies, per Rh, are from rougher runs with fewer k-points, on one structure close to the final one. With the two compared states relaxed and with the full k-points, this state lies 70 meV per Rh below parallel spins. The list leaves out further states, from −3.9 up.", "Without a U, the gap in r²SCAN of a compound with moments on an open d shell can be several times too narrow.", "The ground state leaves out spin–orbit coupling, which is strong on Rh, and can change or remove the moments, and with them the order and any gap."]}}